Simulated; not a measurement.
{"property": "migration barrier of a dopant or an impurity", "host": "Si", "host_structure": "diamond-cubic", "guest": "Cr", "defect": "interstitial Cr", "charge": 1, "unpaired_electrons": 5, "choice_of_charge": "A rough first look in r²SCAN tried the charges +2, +1 and 0. This one was taken as the lowest of those over part of the gap. It needn't be the stable one at a given Fermi level.", "definition": "The highest point of the lowest path that was found on which the guest can travel without end in at least one direction, counted from the defect's lowest form (a form is a relaxed local minimum), at a fixed charge and spin. As for diffusion in equilibrium, the path needn't pass through that form, though a guest that starts there has to get out of it first. The guest may take a host atom's site while that atom stays beside it (within 3.3 Å for the lowest form, unless the path has a lower one, and about 4.7 Å on the way, or 0.3 Å more in the larger cell). It leaves out the energy to form the defect, and any trapping at others.", "method": "Plane-wave PAW DFT in our DFT code, on the host's r²SCAN lattice, with the supercell fixed and all atoms free. Forms were relaxed from many starts and joined by climbing-image elastic bands, in r²SCAN at 420 eV, in 64 sites with 2×2×2 k-points. The search then went on from its low forms and hops in 216 sites with one mean-value k-point. In all it took 63 relaxations and 24 bands in r²SCAN. r²SCAN's barrier is from single points on the deciding structures, at 520 eV with 2×2×2 k-points. HSE06's adds to each of those the change from r²SCAN to HSE06 in the 64-site cell, where both relaxed the forms and the bands. HSE06 had no search of its own. The number of unpaired electrons was held, and a path on which it changes could be lower. A charged cell has a uniform background, and no correction, which would nearly cancel in a barrier. There is no zero-point, thermal, spin–orbit or added dispersion term.", "known_errors": "Against measured barriers of interstitials, r²SCAN missed 13 in covalent semiconductors, mostly silicon, by 0.11 eV on average (at worst 0.75 too low); 5 of H, Li and He in TiO₂, SnO₂ and In₂O₃ by 0.42 eV on average (at worst 1.15 too low); and 10 loosely measured ones, most in nitrides, by 0.43 eV on average (at worst 1.15 too low). HSE06 did about as well. None was of a halogen or in HfO₂, ZrO₂ or Al₂O₃, and a measured barrier can include trapping or be along a harder direction. The search can miss a lower form or path. A second one, with other random starts and twice the effort, moved 3 of 97 barriers by over 0.1 eV. VASP, on the same structures, came within 0.02 eV of 18 r²SCAN barriers of closed-shell defects in hosts with a gap, on average, and 0.11 at worst.", "migration_barrier_eV": {"r2SCAN": 0.79, "HSE06": 0.75}, "r2SCAN_barrier_is_for_travel": "in all three dimensions", "directions": {"about": "These are r²SCAN's as relaxed, and those by extent count from form A. Directions and planes are in the conventional cell, and stand for their equivalents, which together may span more dimensions than one path does. All but the lowest had a lighter search, and so are upper bounds.", "r2SCAN_barriers_by_extent_of_travel_eV": {"in all three dimensions": 0.8}}, "path": {"about": "Structures and energies here are r²SCAN's as relaxed, before the final single points, and energies count from form A. A letter stands for all of a form's copies by symmetry, and a hop may be taken either way. Up to five of the lowest forms are listed, with those on the path. Other atoms than those named may lie well off their sites.", "forms": {"A": {"r2SCAN_energy_eV": 0.0, "is": "Cr between the sites. Nearest to the guest are 4 Si at 2.47 Å and 6 Si at 2.74 to 2.75 Å."}}, "hops": [{"hop": 1, "between": ["A", "A"], "largest_moves": "Cr by 2.4 Å", "r2SCAN_energies_along_it_eV": [0.0, 0.35, 0.8, 0.58, 0.15, 0.0], "is_the_highest": true}], "a_sequence_of_hops_that_repeats": [1], "at_the_highest_saddle": "Nearest to the guest are 6 Si at 2.41 Å."}, "other_spins_with_energies_over_this_lowest_form": [{"unpaired_electrons": 3, "lowest_form_eV": {"r2SCAN_in_the_smaller_cell": 0.72}, "top_of_its_path_eV": {"r2SCAN_in_the_smaller_cell": 1.32}}, {"unpaired_electrons": 1, "lowest_form_eV": {"r2SCAN_in_the_smaller_cell": 0.84}, "top_of_its_path_eV": {"r2SCAN_in_the_smaller_cell": 1.86}}], "r2SCAN_as_relaxed_by_sites_in_the_supercell_eV": {"64": 0.81, "216": 0.8, "64, for the larger cell's form and saddle": 0.81}, "structures": {"about": "The cells are the host's r²SCAN ones. The atoms are those within 4.5 Å of the guest, in Å from it, as r²SCAN relaxed them. The saddle needn't lie beside the lowest form.", "space_group": "Fd-3m (227)", "conventional_cell_ang": [[5.444, 0.0, 0.0], [0.0, 5.444, 0.0], [0.0, 0.0, 5.444]], "supercell_ang": [[0.0, -16.332, 0.0], [-16.332, 0.0, 0.0], [0.0, 0.0, -16.332]], "lowest_form": ["Cr 0.00 0.00 0.00", "Si 1.43 1.42 1.43", "Si -1.43 -1.43 1.43", "Si 1.43 -1.43 -1.43", "Si -1.43 1.43 -1.43", "Si 0.00 2.74 0.00", "Si 0.00 0.00 2.74", "Si 2.74 0.00 0.00", "Si -2.75 0.00 0.00", "Si 0.00 0.00 -2.75", "Si 0.00 -2.75 0.00"], "highest_saddle": ["Cr 0.00 0.00 0.00", "Si -0.73 -2.18 0.74", "Si 2.18 0.73 0.74", "Si 0.73 2.18 -0.74", "Si -2.18 -0.73 -0.74", "Si -0.74 0.74 -2.18", "Si 0.74 -0.74 2.18", "Si -2.02 2.02 2.02", "Si 2.02 -2.02 -2.02", "Si -0.68 0.68 3.43", "Si 0.68 -0.68 -3.43", "Si -3.43 0.68 0.68", "Si -0.68 3.43 0.68", "Si 3.43 -0.68 -0.68", "Si 0.68 -3.43 -0.68"]}, "warnings_in_any_run_including_those_set_aside": {"cutoff_below_recommended": "The cutoff of 420 eV is below the recommended 500 eV.", "changed_orbitals": "An atom's p, d or f electrons moved to other orbitals or atoms between two SCF runs.", "neb_electronic_states": "The barrier may be based on energies from two different electronic states.", "neb_end_point": "The last end point has a residual force of 0.108 eV/Å, so the barrier from this end point is underestimated.", "changed_spin": "The magnetic moment of an atom or the cell changed by 1.3 Bohr magnetons between two SCF runs."}, "run_times": ["a first look at one charge, with several r²SCAN relaxations side by side, in our DFT code (65 atoms): 724 s on 16 vCPUs (AMD EPYC).", "a stretch of the search, which is many r²SCAN relaxations and elastic bands, in our DFT code, 5 runs (65 to 217 atoms): 1,218 to 7,094 s each on 16 vCPUs (AMD EPYC, Intel Xeon).", "r²SCAN single point, in our DFT code, 9 runs (65 atoms): 32 to 136 s each on 16 vCPUs (AMD EPYC, Intel Xeon).", "r²SCAN single point, at the higher cutoff and on the finer mesh, in our DFT code, 2 runs (217 atoms): 321 to 355 s each on 16 vCPUs (AMD EPYC).", "relaxations in r²SCAN and then in HSE06, in our DFT code (65 atoms): 207 s on 16 vCPUs (AMD EPYC).", "elastic bands in r²SCAN and then in HSE06, with their ends' relaxations, in our DFT code (65 atoms): 791 s on 16 vCPUs (AMD EPYC).", "HSE06 single point, in our DFT code (65 atoms): 225 s on 16 vCPUs (AMD EPYC)."]}